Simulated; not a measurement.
{"formula": "RbK2CeCl6", "space_group": "P2_1/c", "property": "band gap", "method": {"name": "HSE06, without phonons or spin–orbit coupling", "program": "dft", "known_error": "We have no test on such magnets, and in our tests on 44 magnetic insulators of 3d metals HSE06 missed the measured gap by 0.7 eV on average."}, "notes": ["Coordinates of k are in the reciprocal axes of the conventional cell.", "The remaining notes are on the crystal's structure and ground state.", "r²SCAN+U can choose the wrong magnetic order, or give one to a crystal that really has none."], "caution": "The crystal's structure or ground state is in some doubt; see the notes after the results.", "values": {"band_gap_eV": 4.87, "gap_type": "direct", "valence_top_at": "zone-boundary point k = (0.5, 0, 0)", "conduction_bottom_at": "zone-boundary point k = (0.5, 0, 0)", "least_direct_gap_eV": 4.87, "sizes_of_the_largest_moments_within_atomic_spheres_μB": {"Ce": 0.98}}, "structure": {"cell": {"a": 7.584, "b": 8.233, "c": 12.934, "beta": 122.66}, "sites": [["Rb", "2a", 0, 0, 0], ["K", "4e", 0.2051, 0.0682, 0.7289], ["Ce", "2d", 0.5, 0, 0.5], ["Cl", "4e", 0.151, 0.1671, 0.4542], ["Cl", "4e", 0.2412, 0.7278, 0.4021], ["Cl", "4e", 0.415, 0.0883, 0.2707]], "relaxed_in": "r²SCAN+U (U = 1 eV on Ce)", "starting_structure": "a calculated one from the Alexandria database"}, "ground_state": {"method": "r²SCAN+U", "program": "dft", "energy_above_hull_meV_per_atom": 34, "band_gap_eV": 2.18, "magnetic_order": "ferromagnetic", "kind_of_order_is_decided_in_this_method": false}, "notes_on_the_results": {"notes": ["Both edges belong to the majority spin.", "The valence bands are as high at Γ, to within 0.01 eV.", "The remaining notes are on the crystal's structure and ground state.", "The magnetic order is undecided, since the lowest states are too close to rank with confidence. The spins lie 7.6 Å or more apart and hardly couple, so they would be paramagnetic at all but the lowest temperatures."]}, "run_times": {"this_property": ["HSE06 single point with band energies (20 atoms, 12 k-points, bands at 7 k-points, spin-polarised): 9.4 min on 32 vCPUs (Intel Xeon)."]}}